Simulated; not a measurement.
{"material": "amorphous B₀.₆Zn₀.₄O₁.₃ on 4H-SiC", "family": "amorphous insulators on GaN and silicon carbide", "design": {"channel": "4H-SiC", "host": "B", "guest": "Zn", "share": 0.4, "nitrogen": 0}, "what": "one periodic stack of amorphous B₀.₆Zn₀.₄O₁.₃ and 4H-SiC(0001), with two interfaces", "formula": "Zn21B32C120H24O81Si120", "method": "Quenched from the melt with the learned potential PET-MAD, and partly relaxed in r²SCAN with the channel's inner planes held. The barriers use this stack's line-up, HSE06 edges for the channel, and dielectric-dependent PBE0 edges for the vibrating glass. The channel is two mirrored halves, whose backs are capped with hydrogen and face each other across a gap.", "check_against_measurements": {"summary": "Barriers for holes were compared with 18 photoemission values from three groups, mostly of simple oxides on GaN. A change of insulator within one group's values was 0.63 eV off, against 1.03 eV for predicting no change, but among the metal oxides alone it was hardly better than predicting no change. Barriers for electrons failed the same check (1.6 eV off, no better than no change), and oxynitrides, the interface's own dipole and the other properties are unchecked.", "properties": {"barrier for holes": {"bar": "missed, with an error in a change of 0.63 eV, where 0.5 was allowed and predicting no change gives 1.03", "least_change_taken_as_resolved": "0.65 eV"}}, "failed": {"barrier for electrons": "an error in a change of 1.63 eV, against a bar of 0.50 and 1.60 for predicting no change"}}, "known_limit": "Against 12 measured cases on GaN and SiC, ten of this method's conduction edges were within about 0.8 eV, as often high as low. MgO's was about 3 eV too low, and that of an oxide of Al and Ti 1.5 eV too high. So a change in the barrier for electrons between insulators was no better than predicting none.", "caveats": ["By our own rule, a cell is partly crystallised if its cations' strongest Bragg peak is over half a perfect crystal's. Glassy ones have 0.15 to 0.4 of it, and some lie between.", "The hybrid's gaps of these glasses can miss those of real films by about 2 eV either way. Silica's is 9.9 eV against a measured 8.9 (Afanas'ev and Stesmans, 2000), and MgO's barriers on GaN are 2.3 eV for holes and 0.1 for electrons, against a measured 1.2 and 2.8 (Supardan and colleagues, 2019)."], "quench_ps": 14.7, "partly_crystallised": false, "strongest_bragg_peak_of_the_cations": 0.244, "barriers_ev": {"electrons": 1.804, "holes": 1.932}, "r2scan_gap_at_one_k_point_ev": 2.174, "largest_force_left_ev_angstrom": 0.056, "structure_from_learned_potential": {"lattice_angstrom": [[9.228, 5.328, 0.0], [-9.228, 5.328, 0.0], [0.0, 0.0, 46.996]], "sites_fractional": [["Si", 0.0021, 0.5046, 0.5811], ["Si", 0.1685, 0.837, 0.5838], ["Si", 0.9979, 0.0018, 0.5832], ["Si", 0.164, 0.3387, 0.5854], ["Si", 0.3421, 0.6719, 0.5844], ["Si", 0.3332, 0.1687, 0.5838], ["Si", 0.5036, 0.4982, 0.583], ["Si", 0.6624, 0.8331, 0.583], ["Si", 0.4971, 0.0036, 0.5825], ["Si", 0.6694, 0.3332, 0.5806], ["Si", 0.8356, 0.6678, 0.5834], ["Si", 0.8292, 0.172, 0.5833], ["C", 0.1729, 0.6707, 0.5705], ["C", 0.3311, 0.0025, 0.5691], ["C", 0.1658, 0.1713, 0.5712], ["C", 0.335, 0.5011, 0.5714], ["C", 0.5007, 0.8368, 0.5694], ["C", 0.5009, 0.3327, 0.5694], ["C", 0.6682, 0.6683, 0.5701], ["C", 0.8306, 0.0026, 0.5711], ["C", 0.6653, 0.1663, 0.5682], ["C", 0.8344, 0.5031, 0.5688], ["C", 0.0001, 0.8349, 0.5701], ["C", 0.9991, 0.3348, 0.5699], ["Si", 0.1687, 0.668, 0.5299], ["Si", 0.3327, 0.0004, 0.5295], ["Si", 0.1666, 0.1678, 0.5303], ["Si", 0.3333, 0.5, 0.5303], ["Si", 0.4998, 0.8338, 0.5295], ["Si", 0.4997, 0.3327, 0.5294], ["Si", 0.667, 0.6669, 0.5297], ["Si", 0.8325, 0.0005, 0.53], ["Si", 0.6662, 0.1661, 0.5288], ["Si", 0.8334, 0.5009, 0.529], ["Si", 0.0002, 0.8336, 0.5298], ["Si", 1.0, 0.3331, 0.5296], ["C", 0.1667, 0.5, 0.5163], ["C", 0.3333, 0.8333, 0.5163], ["C", 0.1667, 1.0, 0.5163], ["C", 0.3333, 0.3333, 0.5163], ["C", 0.5, 0.6667, 0.5163], ["C", 0.5, 0.1667, 0.5163], ["C", 0.6667, 0.5, 0.5163], ["C", 0.8333, 0.8333, 0.5163], ["C", 0.6667, 1.0, 0.5163], ["C", 0.8333, 0.3333, 0.5163], ["C", 0.0, 0.6667, 0.5163], ["C", 0.0, 0.1667, 0.5163], ["Si", 0.1667, 0.5, 0.476], ["Si", 0.3333, 0.8333, 0.476], ["Si", 0.1667, 1.0, 0.476], ["Si", 0.3333, 0.3333, 0.476], ["Si", 0.5, 0.6667, 0.476], ["Si", 0.5, 0.1667, 0.476], ["Si", 0.6667, 0.5, 0.476], ["Si", 0.8333, 0.8333, 0.476], ["Si", 0.6667, 1.0, 0.476], ["Si", 0.8333, 0.3333, 0.476], ["Si", 0.0, 0.6667, 0.476], ["Si", 0.0, 0.1667, 0.476], ["C", 0.1667, 0.6667, 0.4625], ["C", 0.3333, 0.0, 0.4625], ["C", 0.1667, 0.1667, 0.4625], ["C", 0.3333, 0.5, 0.4625], ["C", 0.5, 0.8333, 0.4625], ["C", 0.5, 0.3333, 0.4625], ["C", 0.6667, 0.6667, 0.4625], ["C", 0.8333, 0.0, 0.4625], ["C", 0.6667, 0.1667, 0.4625], ["C", 0.8333, 0.5, 0.4625], ["C", 0.0, 0.8333, 0.4625], ["C", 0.0, 0.3333, 0.4625], ["Si", 0.1667, 0.6667, 0.4224], ["Si", 0.3333, 0.0, 0.4224], ["Si", 0.1667, 0.1667, 0.4224], ["Si", 0.3333, 0.5, 0.4224], ["Si", 0.5, 0.8333, 0.4224], ["Si", 0.5, 0.3333, 0.4224], ["Si", 0.6667, 0.6667, 0.4224], ["Si", 0.8333, 0.0, 0.4224], ["Si", 0.6667, 0.1667, 0.4224], ["Si", 0.8333, 0.5, 0.4224], ["Si", 0.0, 0.8333, 0.4224], ["Si", 0.0, 0.3333, 0.4224], ["C", 1.0, 0.5, 0.4091], ["C", 0.1667, 0.8333, 0.4091], ["C", 0.0, 0.0, 0.4091], ["C", 0.1667, 0.3333, 0.4091], ["C", 0.3333, 0.6667, 0.4091], ["C", 0.3333, 0.1667, 0.4091], ["C", 0.5, 0.5, 0.4091], ["C", 0.6667, 0.8333, 0.4091], ["C", 0.5, 1.0, 0.4091], ["C", 0.6667, 0.3333, 0.4091], ["C", 0.8333, 0.6667, 0.4091], ["C", 0.8333, 0.1667, 0.4091], ["Si", 1.0, 0.5, 0.3688], ["Si", 0.1667, 0.8333, 0.3688], ["Si", 0.0, 0.0, 0.3688], ["Si", 0.1667, 0.3333, 0.3688], ["Si", 0.3333, 0.6667, 0.3688], ["Si", 0.3333, 0.1667, 0.3688], ["Si", 0.5, 0.5, 0.3688], ["Si", 0.6667, 0.8333, 0.3688], ["Si", 0.5, 1.0, 0.3688], ["Si", 0.6667, 0.3333, 0.3688], ["Si", 0.8333, 0.6667, 0.3688], ["Si", 0.8333, 0.1667, 0.3688], ["C", 0.1667, 0.6667, 0.3554], ["C", 0.3333, 0.0, 0.3554], ["C", 0.1667, 0.1667, 0.3554], ["C", 0.3333, 0.5, 0.3554], ["C", 0.5, 0.8333, 0.3554], ["C", 0.5, 0.3333, 0.3554], ["C", 0.6667, 0.6667, 0.3554], ["C", 0.8333, 0.0, 0.3554], ["C", 0.6667, 0.1667, 0.3554], ["C", 0.8333, 0.5, 0.3554], ["C", 0.0, 0.8333, 0.3554], ["C", 0.0, 0.3333, 0.3554], ["H", 0.1667, 0.6667, 0.3326], ["H", 0.3333, 0.0, 0.3326], ["H", 0.1667, 0.1667, 0.3326], ["H", 0.3333, 0.5, 0.3326], ["H", 0.5, 0.8333, 0.3326], ["H", 0.5, 0.3333, 0.3326], ["H", 0.6667, 0.6667, 0.3326], ["H", 0.8333, 0.0, 0.3326], ["H", 0.6667, 0.1667, 0.3326], ["H", 0.8333, 0.5, 0.3326], ["H", 0.0, 0.8333, 0.3326], ["H", 0.0, 0.3333, 0.3326], ["Si", 0.0001, 0.4983, 0.0032], ["Si", 0.1648, 0.8323, 0.9991], ["Si", 0.0022, 0.9992, 0.9972], ["Si", 0.1635, 0.3415, 0.0008], ["Si", 0.3388, 0.6727, 0.0013], ["Si", 0.3389, 0.1698, 0.9995], ["Si", 0.4951, 0.4978, 0.001], ["Si", 0.6624, 0.8329, 0.0006], ["Si", 0.5015, 0.0086, 0.001], ["Si", 0.6647, 0.3325, 0.0017], ["Si", 0.8303, 0.6649, 0.9999], ["Si", 0.8315, 0.165, 0.9992], ["C", 0.1686, 0.6681, 0.0134], ["C", 0.3306, 0.0004, 0.0131], ["C", 0.1686, 0.1711, 0.0106], ["C", 0.3321, 0.5027, 0.0142], ["C", 0.5011, 0.8404, 0.0141], ["C", 0.4992, 0.3345, 0.0146], ["C", 0.6641, 0.666, 0.0131], ["C", 0.8343, 0.9983, 0.0119], ["C", 0.6689, 0.1687, 0.0144], ["C", 0.833, 0.5003, 0.0135], ["C", 0.9986, 0.8331, 0.0125], ["C", 0.9961, 0.3305, 0.0147], ["Si", 0.1675, 0.6676, 0.0538], ["Si", 0.3326, 0.0, 0.0535], ["Si", 0.1671, 0.1674, 0.0527], ["Si", 0.333, 0.5002, 0.0541], ["Si", 0.5004, 0.8351, 0.054], ["Si", 0.4995, 0.3332, 0.0541], ["Si", 0.6666, 0.6667, 0.0535], ["Si", 0.8338, 0.9995, 0.0529], ["Si", 0.6674, 0.1669, 0.054], ["Si", 0.833, 0.5, 0.0539], ["Si", 0.9996, 0.8337, 0.053], ["Si", 0.999, 0.3322, 0.0543], ["C", 0.1667, 0.5, 0.0669], ["C", 0.3333, 0.8333, 0.0669], ["C", 0.1667, 1.0, 0.0669], ["C", 0.3333, 0.3333, 0.0669], ["C", 0.5, 0.6667, 0.0669], ["C", 0.5, 0.1667, 0.0669], ["C", 0.6667, 0.5, 0.0669], ["C", 0.8333, 0.8333, 0.0669], ["C", 0.6667, 1.0, 0.0669], ["C", 0.8333, 0.3333, 0.0669], ["C", 0.0, 0.6667, 0.0669], ["C", 0.0, 0.1667, 0.0669], ["Si", 0.1667, 0.5, 0.1072], ["Si", 0.3333, 0.8333, 0.1072], ["Si", 0.1667, 1.0, 0.1072], ["Si", 0.3333, 0.3333, 0.1072], ["Si", 0.5, 0.6667, 0.1072], ["Si", 0.5, 0.1667, 0.1072], ["Si", 0.6667, 0.5, 0.1072], ["Si", 0.8333, 0.8333, 0.1072], ["Si", 0.6667, 1.0, 0.1072], ["Si", 0.8333, 0.3333, 0.1072], ["Si", 0.0, 0.6667, 0.1072], ["Si", 0.0, 0.1667, 0.1072], ["C", 0.1667, 0.6667, 0.1206], ["C", 0.3333, 0.0, 0.1206], ["C", 0.1667, 0.1667, 0.1206], ["C", 0.3333, 0.5, 0.1206], ["C", 0.5, 0.8333, 0.1206], ["C", 0.5, 0.3333, 0.1206], ["C", 0.6667, 0.6667, 0.1206], ["C", 0.8333, 0.0, 0.1206], ["C", 0.6667, 0.1667, 0.1206], ["C", 0.8333, 0.5, 0.1206], ["C", 0.0, 0.8333, 0.1206], ["C", 0.0, 0.3333, 0.1206], ["Si", 0.1667, 0.6667, 0.1607], ["Si", 0.3333, 0.0, 0.1607], ["Si", 0.1667, 0.1667, 0.1607], ["Si", 0.3333, 0.5, 0.1607], ["Si", 0.5, 0.8333, 0.1607], ["Si", 0.5, 0.3333, 0.1607], ["Si", 0.6667, 0.6667, 0.1607], ["Si", 0.8333, 0.0, 0.1607], ["Si", 0.6667, 0.1667, 0.1607], ["Si", 0.8333, 0.5, 0.1607], ["Si", 0.0, 0.8333, 0.1607], ["Si", 0.0, 0.3333, 0.1607], ["C", 1.0, 0.5, 0.174], ["C", 0.1667, 0.8333, 0.174], ["C", 0.0, 0.0, 0.174], ["C", 0.1667, 0.3333, 0.174], ["C", 0.3333, 0.6667, 0.174], ["C", 0.3333, 0.1667, 0.174], ["C", 0.5, 0.5, 0.174], ["C", 0.6667, 0.8333, 0.174], ["C", 0.5, 1.0, 0.174], ["C", 0.6667, 0.3333, 0.174], ["C", 0.8333, 0.6667, 0.174], ["C", 0.8333, 0.1667, 0.174], ["Si", 1.0, 0.5, 0.2143], ["Si", 0.1667, 0.8333, 0.2143], ["Si", 0.0, 0.0, 0.2143], ["Si", 0.1667, 0.3333, 0.2143], ["Si", 0.3333, 0.6667, 0.2143], ["Si", 0.3333, 0.1667, 0.2143], ["Si", 0.5, 0.5, 0.2143], ["Si", 0.6667, 0.8333, 0.2143], ["Si", 0.5, 1.0, 0.2143], ["Si", 0.6667, 0.3333, 0.2143], ["Si", 0.8333, 0.6667, 0.2143], ["Si", 0.8333, 0.1667, 0.2143], ["C", 0.1667, 0.6667, 0.2277], ["C", 0.3333, 0.0, 0.2277], ["C", 0.1667, 0.1667, 0.2277], ["C", 0.3333, 0.5, 0.2277], ["C", 0.5, 0.8333, 0.2277], ["C", 0.5, 0.3333, 0.2277], ["C", 0.6667, 0.6667, 0.2277], ["C", 0.8333, 0.0, 0.2277], ["C", 0.6667, 0.1667, 0.2277], ["C", 0.8333, 0.5, 0.2277], ["C", 0.0, 0.8333, 0.2277], ["C", 0.0, 0.3333, 0.2277], ["H", 0.1667, 0.6667, 0.2505], ["H", 0.3333, 0.0, 0.2505], ["H", 0.1667, 0.1667, 0.2505], ["H", 0.3333, 0.5, 0.2505], ["H", 0.5, 0.8333, 0.2505], ["H", 0.5, 0.3333, 0.2505], ["H", 0.6667, 0.6667, 0.2505], ["H", 0.8333, 0.0, 0.2505], ["H", 0.6667, 0.1667, 0.2505], ["H", 0.8333, 0.5, 0.2505], ["H", 0.0, 0.8333, 0.2505], ["H", 0.0, 0.3333, 0.2505], ["Zn", 0.3411, 0.3379, 0.9394], ["B", 0.0112, 0.684, 0.7493], ["O", 0.2489, 0.0166, 0.9027], ["Zn", 0.9335, 0.0978, 0.6838], ["O", 0.5803, 0.0007, 0.6972], ["O", 0.6467, 0.8175, 0.6183], ["B", 0.5289, 0.1103, 0.7729], ["B", 0.5215, 0.7403, 0.7441], ["O", 0.7708, 0.0496, 0.783], ["O", 0.4821, 0.494, 0.9663], ["O", 0.5104, 0.6651, 0.7195], ["O", 0.8972, 0.3632, 0.7456], ["O", 0.374, 0.6913, 0.6194], ["Zn", 0.2153, 0.2839, 0.7023], ["B", 0.2777, 0.3855, 0.8503], ["O", 0.8242, 0.6464, 0.9651], ["B", 0.3956, 0.533, 0.7124], ["Zn", 0.9769, 0.1303, 0.9386], ["O", 0.0953, 0.4743, 0.9245], ["O", 0.6882, 0.0792, 0.8744], ["O", 0.643, 0.4387, 0.8441], ["B", 0.4863, 0.7827, 0.9042], ["B", 0.7023, 0.462, 0.8693], ["O", 0.2335, 0.7892, 0.6788], ["O", 0.1547, 0.8195, 0.9646], ["O", 0.1235, 0.6634, 0.7412], ["O", 0.1614, 0.0675, 0.772], ["O", 0.0143, 0.451, 0.8626], ["O", 0.8333, 0.1616, 0.9647], ["O", 0.9813, 0.1298, 0.8097], ["O", 0.6536, 0.8671, 0.7476], ["O", 0.3884, 0.0746, 0.7694], ["Zn", 0.829, 0.8888, 0.6426], ["O", 0.8877, 0.3429, 0.7964], ["B", 0.9353, 0.6739, 0.8878], ["O", 0.4821, 0.9019, 0.9127], ["B", 0.8079, 0.5812, 0.6434], ["O", 0.099, 0.2602, 0.6667], ["O", 0.0384, 0.8111, 0.7624], ["O", 0.0701, 0.4607, 0.6584], ["B", 0.1082, 0.3596, 0.6475], ["O", 0.0016, 0.5133, 0.6151], ["B", 0.582, 0.3104, 0.91], ["O", 0.5012, 0.1059, 0.8534], ["Zn", 0.1249, 0.9327, 0.9341], ["O", 0.3325, 0.1711, 0.6185], ["O", 0.7519, 0.9607, 0.6714], ["Zn", 0.2309, 0.5668, 0.7568], ["B", 0.3054, 0.1273, 0.7798], ["O", 0.9515, 0.1832, 0.8721], ["O", 0.684, 0.3242, 0.6153], ["O", 0.3652, 0.6822, 0.9665], ["O", 0.5059, 0.8426, 0.6576], ["O", 0.7426, 0.2113, 0.8325], ["B", 0.8902, 0.0359, 0.7901], ["O", 0.3022, 0.4865, 0.8727], ["Zn", 0.176, 0.2666, 0.7948], ["B", 0.0349, 0.9318, 0.7697], ["B", 0.6654, 0.979, 0.7627], ["B", 0.0776, 0.9866, 0.6975], ["O", 0.5193, 0.6348, 0.6536], ["O", 0.8701, 0.5747, 0.7453], ["B", 0.5711, 0.5536, 0.6425], ["O", 0.1519, 0.3709, 0.9659], ["O", 0.2067, 0.3914, 0.8275], ["Zn", 0.4735, 0.2713, 0.8316], ["B", 0.3367, 0.6304, 0.8679], ["O", 0.4076, 0.4176, 0.7054], ["B", 0.5143, 0.1818, 0.9557], ["B", 0.2433, 0.9181, 0.6853], ["Zn", 0.9957, 0.6406, 0.9451], ["O", 0.6394, 0.3147, 0.9672], ["O", 0.7121, 0.3651, 0.7183], ["B", 0.7456, 0.2546, 0.8048], ["O", 0.5715, 0.03, 0.7582], ["Zn", 0.2304, 0.1657, 0.8873], ["O", 0.8157, 0.1913, 0.6185], ["B", 0.0917, 0.596, 0.8624], ["Zn", 0.4798, 0.1601, 0.6421], ["Zn", 0.0922, 0.3639, 0.8923], ["Zn", 0.1575, 0.0056, 0.6384], ["B", 0.8216, 0.1098, 0.8853], ["O", 0.1663, 0.9363, 0.707], ["O", 0.7905, 0.5965, 0.882], ["O", 0.2512, 0.5089, 0.7147], ["O", 0.0387, 0.6862, 0.869], ["Zn", 0.1837, 0.6357, 0.7033], ["O", 0.4927, 0.0115, 0.6167], ["O", 0.6747, 0.3446, 0.8882], ["O", 0.1649, 0.2435, 0.9177], ["O", 0.5257, 0.3966, 0.9179], ["Zn", 0.9793, 0.287, 0.8343], ["O", 0.4998, 0.6963, 0.9248], ["B", 0.6401, 0.1325, 0.8531], ["O", 0.2429, 0.6723, 0.859], ["O", 0.0163, 0.0011, 0.9623], ["Zn", 0.3334, 0.8464, 0.6404], ["O", 0.4209, 0.698, 0.7646], ["O", 0.9768, 0.7402, 0.9141], ["O", 0.009, 0.9433, 0.6714], ["O", 0.8407, 0.6651, 0.6187], ["O", 0.9104, 0.9314, 0.7769], ["O", 0.3176, 0.2839, 0.856], ["O", 0.9059, 0.5523, 0.6569], ["O", 0.0962, 0.3773, 0.7715], ["Zn", 0.6558, 0.0516, 0.9357], ["Zn", 0.4073, 0.9999, 0.8888], ["B", 0.9952, 0.5136, 0.6434], ["O", 0.5424, 0.1833, 0.9254], ["B", 0.613, 0.9378, 0.6762], ["O", 0.5114, 0.0466, 0.9663], ["O", 0.1719, 0.8423, 0.6185], ["O", 0.0633, 0.0904, 0.7127], ["O", 0.6774, 0.2155, 0.6575], ["O", 0.3513, 0.2407, 0.7981], ["B", 0.8228, 0.4342, 0.7361], ["B", 0.4954, 0.7273, 0.9529], ["B", 0.7291, 0.2397, 0.6308], ["O", 0.8137, 0.0638, 0.9131], ["Zn", 0.661, 0.1964, 0.7006], ["O", 0.9912, 0.9985, 0.6178], ["O", 0.6198, 0.2218, 0.7912], ["O", 0.68, 0.5428, 0.6565], ["O", 0.1529, 0.359, 0.62], ["O", 0.3738, 0.1768, 0.9643], ["B", 0.9609, 0.3604, 0.7704], ["O", 0.3185, 0.0313, 0.6668], ["O", 0.4706, 0.7371, 0.8766], ["Zn", 0.6572, 0.5445, 0.9427], ["B", 0.5103, 0.7425, 0.6374], ["B", 0.0905, 0.4439, 0.9515], ["O", 0.6295, 0.8154, 0.9658], ["O", 0.0112, 0.4941, 0.9679], ["O", 0.5211, 0.4854, 0.6171]]}, "structure_after_r2scan": {"lattice_angstrom": [[9.228, 5.328, 0.0], [-9.228, 5.328, 0.0], [0.0, 0.0, 46.996]], "sites_fractional": [["Si", 0.0019, 0.5031, 0.5812], ["Si", 0.1671, 0.8347, 0.5834], ["Si", 0.9967, 0.0002, 0.5832], ["Si", 0.163, 0.3361, 0.585], ["Si", 0.341, 0.6699, 0.5841], ["Si", 0.3316, 0.1663, 0.5839], ["Si", 0.5025, 0.4965, 0.583], ["Si", 0.6618, 0.8314, 0.583], ["Si", 0.4958, 0.0014, 0.5824], ["Si", 0.6681, 0.3315, 0.5808], ["Si", 0.835, 0.6659, 0.5832], ["Si", 0.8281, 0.1703, 0.5832], ["C", 0.1719, 0.669, 0.5703], ["C", 0.3302, 0.0008, 0.569], ["C", 0.1648, 0.1693, 0.5711], ["C", 0.3342, 0.4992, 0.5713], ["C", 0.5002, 0.8352, 0.5693], ["C", 0.4997, 0.3311, 0.5696], ["C", 0.6675, 0.6668, 0.5702], ["C", 0.8296, 0.0012, 0.5711], ["C", 0.6641, 0.1649, 0.5682], ["C", 0.8338, 0.5012, 0.5689], ["C", 0.999, 0.8336, 0.57], ["C", 0.9981, 0.3333, 0.5698], ["Si", 0.1686, 0.6677, 0.5299], ["Si", 0.3325, 0.0002, 0.5295], ["Si", 0.1665, 0.1673, 0.5303], ["Si", 0.3332, 0.4996, 0.5303], ["Si", 0.4999, 0.8336, 0.5295], ["Si", 0.4995, 0.3322, 0.5295], ["Si", 0.667, 0.6667, 0.5298], ["Si", 0.8322, 0.0003, 0.5301], ["Si", 0.666, 0.1658, 0.529], ["Si", 0.8333, 0.5005, 0.5291], ["Si", 1.0, 0.8333, 0.5298], ["Si", 0.9996, 0.3327, 0.5297], ["C", 0.1667, 0.5, 0.5163], ["C", 0.3333, 0.8333, 0.5163], ["C", 0.1667, 1.0, 0.5163], ["C", 0.3333, 0.3333, 0.5163], ["C", 0.5, 0.6667, 0.5163], ["C", 0.5, 0.1667, 0.5163], ["C", 0.6667, 0.5, 0.5163], ["C", 0.8333, 0.8333, 0.5163], ["C", 0.6667, 1.0, 0.5163], ["C", 0.8333, 0.3333, 0.5163], ["C", 0.0, 0.6667, 0.5163], ["C", 0.0, 0.1667, 0.5163], ["Si", 0.1667, 0.5, 0.476], ["Si", 0.3333, 0.8333, 0.476], ["Si", 0.1667, 1.0, 0.476], ["Si", 0.3333, 0.3333, 0.476], ["Si", 0.5, 0.6667, 0.476], ["Si", 0.5, 0.1667, 0.476], ["Si", 0.6667, 0.5, 0.476], ["Si", 0.8333, 0.8333, 0.476], ["Si", 0.6667, 1.0, 0.476], ["Si", 0.8333, 0.3333, 0.476], ["Si", 0.0, 0.6667, 0.476], ["Si", 0.0, 0.1667, 0.476], ["C", 0.1667, 0.6667, 0.4625], ["C", 0.3333, 0.0, 0.4625], ["C", 0.1667, 0.1667, 0.4625], ["C", 0.3333, 0.5, 0.4625], ["C", 0.5, 0.8333, 0.4625], ["C", 0.5, 0.3333, 0.4625], ["C", 0.6667, 0.6667, 0.4625], ["C", 0.8333, 0.0, 0.4625], ["C", 0.6667, 0.1667, 0.4625], ["C", 0.8333, 0.5, 0.4625], ["C", 0.0, 0.8333, 0.4625], ["C", 0.0, 0.3333, 0.4625], ["Si", 0.1667, 0.6667, 0.4224], ["Si", 0.3333, 0.0, 0.4224], ["Si", 0.1667, 0.1667, 0.4224], ["Si", 0.3333, 0.5, 0.4224], ["Si", 0.5, 0.8333, 0.4224], ["Si", 0.5, 0.3333, 0.4224], ["Si", 0.6667, 0.6667, 0.4224], ["Si", 0.8333, 0.0, 0.4224], ["Si", 0.6667, 0.1667, 0.4224], ["Si", 0.8333, 0.5, 0.4224], ["Si", 0.0, 0.8333, 0.4224], ["Si", 0.0, 0.3333, 0.4224], ["C", 1.0, 0.5, 0.4091], ["C", 0.1667, 0.8333, 0.4091], ["C", 0.0, 0.0, 0.4091], ["C", 0.1667, 0.3333, 0.4091], ["C", 0.3333, 0.6667, 0.4091], ["C", 0.3333, 0.1667, 0.4091], ["C", 0.5, 0.5, 0.4091], ["C", 0.6667, 0.8333, 0.4091], ["C", 0.5, 1.0, 0.4091], ["C", 0.6667, 0.3333, 0.4091], ["C", 0.8333, 0.6667, 0.4091], ["C", 0.8333, 0.1667, 0.4091], ["Si", 1.0, 0.5, 0.3688], ["Si", 0.1667, 0.8333, 0.3688], ["Si", 0.0, 0.0, 0.3688], ["Si", 0.1667, 0.3333, 0.3688], ["Si", 0.3333, 0.6667, 0.3688], ["Si", 0.3333, 0.1667, 0.3688], ["Si", 0.5, 0.5, 0.3688], ["Si", 0.6667, 0.8333, 0.3688], ["Si", 0.5, 1.0, 0.3688], ["Si", 0.6667, 0.3333, 0.3688], ["Si", 0.8333, 0.6667, 0.3688], ["Si", 0.8333, 0.1667, 0.3688], ["C", 0.1667, 0.6667, 0.3554], ["C", 0.3333, 0.0, 0.3554], ["C", 0.1667, 0.1667, 0.3554], ["C", 0.3333, 0.5, 0.3554], ["C", 0.5, 0.8333, 0.3554], ["C", 0.5, 0.3333, 0.3554], ["C", 0.6667, 0.6667, 0.3554], ["C", 0.8333, 0.0, 0.3554], ["C", 0.6667, 0.1667, 0.3554], ["C", 0.8333, 0.5, 0.3554], ["C", 0.0, 0.8333, 0.3554], ["C", 0.0, 0.3333, 0.3554], ["H", 0.1667, 0.6667, 0.3326], ["H", 0.3333, 0.0, 0.3326], ["H", 0.1667, 0.1667, 0.3326], ["H", 0.3333, 0.5, 0.3326], ["H", 0.5, 0.8333, 0.3326], ["H", 0.5, 0.3333, 0.3326], ["H", 0.6667, 0.6667, 0.3326], ["H", 0.8333, 0.0, 0.3326], ["H", 0.6667, 0.1667, 0.3326], ["H", 0.8333, 0.5, 0.3326], ["H", 0.0, 0.8333, 0.3326], ["H", 0.0, 0.3333, 0.3326], ["Si", 0.0016, 0.4962, 0.0026], ["Si", 0.1659, 0.8306, 0.9991], ["Si", 0.0037, 0.9968, 0.9971], ["Si", 0.1637, 0.3378, 0.0007], ["Si", 0.3382, 0.6698, 0.001], ["Si", 0.3396, 0.1677, 0.9992], ["Si", 0.4957, 0.496, 0.0007], ["Si", 0.6625, 0.8308, 0.0003], ["Si", 0.502, 0.0063, 0.0008], ["Si", 0.6653, 0.3304, 0.0013], ["Si", 0.8319, 0.6639, 0.9996], ["Si", 0.8321, 0.163, 0.9992], ["C", 0.1689, 0.6662, 0.0133], ["C", 0.3314, 0.9987, 0.013], ["C", 0.1694, 0.1691, 0.0107], ["C", 0.3322, 0.5003, 0.0139], ["C", 0.5011, 0.8381, 0.0138], ["C", 0.5001, 0.3331, 0.0143], ["C", 0.6649, 0.6647, 0.0128], ["C", 0.8346, 0.9961, 0.0116], ["C", 0.6694, 0.1669, 0.0143], ["C", 0.8341, 0.4985, 0.0131], ["C", 0.9996, 0.8312, 0.0126], ["C", 0.9968, 0.3289, 0.0145], ["Si", 0.1675, 0.6671, 0.0537], ["Si", 0.3327, 0.9997, 0.0534], ["Si", 0.1674, 0.1671, 0.0526], ["Si", 0.3329, 0.4997, 0.0539], ["Si", 0.5003, 0.8348, 0.0538], ["Si", 0.4995, 0.333, 0.0539], ["Si", 0.6667, 0.6665, 0.0534], ["Si", 0.8336, 0.9989, 0.0528], ["Si", 0.6675, 0.1666, 0.0539], ["Si", 0.8332, 0.4995, 0.0537], ["Si", 0.9996, 0.8332, 0.053], ["Si", 0.9989, 0.332, 0.0541], ["C", 0.1667, 0.5, 0.0669], ["C", 0.3333, 0.8333, 0.0669], ["C", 0.1667, 1.0, 0.0669], ["C", 0.3333, 0.3333, 0.0669], ["C", 0.5, 0.6667, 0.0669], ["C", 0.5, 0.1667, 0.0669], ["C", 0.6667, 0.5, 0.0669], ["C", 0.8333, 0.8333, 0.0669], ["C", 0.6667, 1.0, 0.0669], ["C", 0.8333, 0.3333, 0.0669], ["C", 0.0, 0.6667, 0.0669], ["C", 0.0, 0.1667, 0.0669], ["Si", 0.1667, 0.5, 0.1072], ["Si", 0.3333, 0.8333, 0.1072], ["Si", 0.1667, 1.0, 0.1072], ["Si", 0.3333, 0.3333, 0.1072], ["Si", 0.5, 0.6667, 0.1072], ["Si", 0.5, 0.1667, 0.1072], ["Si", 0.6667, 0.5, 0.1072], ["Si", 0.8333, 0.8333, 0.1072], ["Si", 0.6667, 1.0, 0.1072], ["Si", 0.8333, 0.3333, 0.1072], ["Si", 0.0, 0.6667, 0.1072], ["Si", 0.0, 0.1667, 0.1072], ["C", 0.1667, 0.6667, 0.1206], ["C", 0.3333, 0.0, 0.1206], ["C", 0.1667, 0.1667, 0.1206], ["C", 0.3333, 0.5, 0.1206], ["C", 0.5, 0.8333, 0.1206], ["C", 0.5, 0.3333, 0.1206], ["C", 0.6667, 0.6667, 0.1206], ["C", 0.8333, 0.0, 0.1206], ["C", 0.6667, 0.1667, 0.1206], ["C", 0.8333, 0.5, 0.1206], ["C", 0.0, 0.8333, 0.1206], ["C", 0.0, 0.3333, 0.1206], ["Si", 0.1667, 0.6667, 0.1607], ["Si", 0.3333, 0.0, 0.1607], ["Si", 0.1667, 0.1667, 0.1607], ["Si", 0.3333, 0.5, 0.1607], ["Si", 0.5, 0.8333, 0.1607], ["Si", 0.5, 0.3333, 0.1607], ["Si", 0.6667, 0.6667, 0.1607], ["Si", 0.8333, 0.0, 0.1607], ["Si", 0.6667, 0.1667, 0.1607], ["Si", 0.8333, 0.5, 0.1607], ["Si", 0.0, 0.8333, 0.1607], ["Si", 0.0, 0.3333, 0.1607], ["C", 1.0, 0.5, 0.174], ["C", 0.1667, 0.8333, 0.174], ["C", 0.0, 0.0, 0.174], ["C", 0.1667, 0.3333, 0.174], ["C", 0.3333, 0.6667, 0.174], ["C", 0.3333, 0.1667, 0.174], ["C", 0.5, 0.5, 0.174], ["C", 0.6667, 0.8333, 0.174], ["C", 0.5, 1.0, 0.174], ["C", 0.6667, 0.3333, 0.174], ["C", 0.8333, 0.6667, 0.174], ["C", 0.8333, 0.1667, 0.174], ["Si", 1.0, 0.5, 0.2143], ["Si", 0.1667, 0.8333, 0.2143], ["Si", 0.0, 0.0, 0.2143], ["Si", 0.1667, 0.3333, 0.2143], ["Si", 0.3333, 0.6667, 0.2143], ["Si", 0.3333, 0.1667, 0.2143], ["Si", 0.5, 0.5, 0.2143], ["Si", 0.6667, 0.8333, 0.2143], ["Si", 0.5, 1.0, 0.2143], ["Si", 0.6667, 0.3333, 0.2143], ["Si", 0.8333, 0.6667, 0.2143], ["Si", 0.8333, 0.1667, 0.2143], ["C", 0.1667, 0.6667, 0.2277], ["C", 0.3333, 0.0, 0.2277], ["C", 0.1667, 0.1667, 0.2277], ["C", 0.3333, 0.5, 0.2277], ["C", 0.5, 0.8333, 0.2277], ["C", 0.5, 0.3333, 0.2277], ["C", 0.6667, 0.6667, 0.2277], ["C", 0.8333, 0.0, 0.2277], ["C", 0.6667, 0.1667, 0.2277], ["C", 0.8333, 0.5, 0.2277], ["C", 0.0, 0.8333, 0.2277], ["C", 0.0, 0.3333, 0.2277], ["H", 0.1667, 0.6667, 0.2505], ["H", 0.3333, 0.0, 0.2505], ["H", 0.1667, 0.1667, 0.2505], ["H", 0.3333, 0.5, 0.2505], ["H", 0.5, 0.8333, 0.2505], ["H", 0.5, 0.3333, 0.2505], ["H", 0.6667, 0.6667, 0.2505], ["H", 0.8333, 0.0, 0.2505], ["H", 0.6667, 0.1667, 0.2505], ["H", 0.8333, 0.5, 0.2505], ["H", 0.0, 0.8333, 0.2505], ["H", 0.0, 0.3333, 0.2505], ["Zn", 0.3508, 0.3342, 0.9388], ["B", 0.0559, 0.6462, 0.753], ["O", 0.2582, 0.0049, 0.9012], ["Zn", 0.9295, 0.0948, 0.6864], ["O", 0.5719, 0.99, 0.6988], ["O", 0.6461, 0.8157, 0.6185], ["B", 0.5425, 0.0294, 0.7772], ["B", 0.5533, 0.6683, 0.7456], ["O", 0.79, 0.9782, 0.7887], ["O", 0.4842, 0.4923, 0.9659], ["O", 0.5466, 0.6245, 0.7177], ["O", 0.9265, 0.3189, 0.7438], ["O", 0.3734, 0.6888, 0.6192], ["Zn", 0.2253, 0.2646, 0.697], ["B", 0.2987, 0.37, 0.8491], ["O", 0.8279, 0.6474, 0.9647], ["B", 0.4266, 0.5044, 0.7072], ["Zn", 0.9908, 0.1301, 0.9393], ["O", 0.091, 0.4544, 0.9235], ["O", 0.7068, 0.0629, 0.8738], ["O", 0.6637, 0.4255, 0.8426], ["B", 0.4888, 0.7737, 0.9043], ["B", 0.7184, 0.4511, 0.8682], ["O", 0.2336, 0.7725, 0.679], ["O", 0.1584, 0.8165, 0.9646], ["O", 0.1663, 0.6277, 0.7424], ["O", 0.1933, 0.028, 0.7729], ["O", 0.0254, 0.4221, 0.8607], ["O", 0.8352, 0.1582, 0.9646], ["O", 0.0153, 0.088, 0.8114], ["O", 0.6786, 0.797, 0.7528], ["O", 0.4068, 0.0105, 0.7749], ["Zn", 0.8269, 0.8915, 0.6431], ["O", 0.9182, 0.287, 0.7942], ["B", 0.9531, 0.6578, 0.8873], ["O", 0.4985, 0.8994, 0.9132], ["B", 0.8077, 0.578, 0.643], ["O", 0.0922, 0.2443, 0.6654], ["O", 0.0879, 0.7739, 0.7661], ["O", 0.0595, 0.443, 0.6582], ["B", 0.1015, 0.3466, 0.6468], ["O", 0.0071, 0.5131, 0.6151], ["B", 0.5895, 0.3077, 0.9098], ["O", 0.522, 0.0913, 0.8527], ["Zn", 0.1408, 0.9289, 0.9336], ["O", 0.3277, 0.1646, 0.6187], ["O", 0.7497, 0.9648, 0.672], ["Zn", 0.2609, 0.5158, 0.7539], ["B", 0.3353, 0.0814, 0.7821], ["O", 0.9689, 0.1564, 0.8718], ["O", 0.6813, 0.3204, 0.6156], ["O", 0.3633, 0.6764, 0.9661], ["O", 0.5044, 0.8398, 0.6578], ["O", 0.7587, 0.1802, 0.8302], ["B", 0.9205, 0.9819, 0.794], ["O", 0.3239, 0.4761, 0.8704], ["Zn", 0.2062, 0.2282, 0.7947], ["B", 0.0724, 0.8881, 0.7729], ["B", 0.6762, 0.8928, 0.7709], ["B", 0.065, 0.9661, 0.6968], ["O", 0.5173, 0.6318, 0.6537], ["O", 0.9152, 0.5367, 0.751], ["B", 0.5694, 0.5505, 0.6425], ["O", 0.1492, 0.3598, 0.9655], ["O", 0.2263, 0.3642, 0.8255], ["Zn", 0.4949, 0.2525, 0.8329], ["B", 0.3461, 0.615, 0.8652], ["O", 0.4233, 0.3848, 0.697], ["B", 0.5171, 0.1769, 0.9554], ["B", 0.2315, 0.8964, 0.6852], ["Zn", 0.9975, 0.6381, 0.9458], ["O", 0.641, 0.3113, 0.9667], ["O", 0.7533, 0.3566, 0.7191], ["B", 0.7727, 0.2056, 0.8014], ["O", 0.5582, 0.9139, 0.7716], ["Zn", 0.2324, 0.151, 0.8866], ["O", 0.8118, 0.1877, 0.6184], ["B", 0.1024, 0.5677, 0.8601], ["Zn", 0.4691, 0.1485, 0.6428], ["Zn", 0.1004, 0.3473, 0.8917], ["Zn", 0.1491, 0.996, 0.6383], ["B", 0.8385, 0.0929, 0.8853], ["O", 0.1458, 0.9056, 0.7062], ["O", 0.8102, 0.5862, 0.8801], ["O", 0.2875, 0.4947, 0.7099], ["O", 0.0568, 0.6592, 0.87], ["Zn", 0.2275, 0.6325, 0.7029], ["O", 0.4892, 0.0067, 0.6166], ["O", 0.6814, 0.3354, 0.8882], ["O", 0.1771, 0.2367, 0.9171], ["O", 0.5371, 0.3978, 0.9172], ["Zn", 0.0039, 0.2519, 0.8331], ["O", 0.4961, 0.6832, 0.9247], ["B", 0.6587, 0.1114, 0.8517], ["O", 0.2492, 0.6422, 0.8523], ["O", 0.0217, 0.9968, 0.9624], ["Zn", 0.3284, 0.8382, 0.6398], ["O", 0.4512, 0.5963, 0.7653], ["O", 0.992, 0.732, 0.9129], ["O", 0.9936, 0.9251, 0.6712], ["O", 0.8417, 0.6621, 0.6184], ["O", 0.9455, 0.8793, 0.7812], ["O", 0.3395, 0.2702, 0.8562], ["O", 0.9019, 0.5434, 0.6563], ["O", 0.1237, 0.3207, 0.7678], ["Zn", 0.6675, 0.0395, 0.9371], ["Zn", 0.4286, 0.0029, 0.8896], ["B", 0.9916, 0.504, 0.6434], ["O", 0.5429, 0.1788, 0.925], ["B", 0.6083, 0.9334, 0.6771], ["O", 0.5134, 0.0426, 0.966], ["O", 0.1689, 0.8376, 0.6181], ["O", 0.0672, 0.0802, 0.7116], ["O", 0.6667, 0.2033, 0.6573], ["O", 0.3835, 0.2027, 0.7982], ["B", 0.8608, 0.4029, 0.7376], ["B", 0.493, 0.7188, 0.9527], ["B", 0.7224, 0.2327, 0.6308], ["O", 0.8292, 0.0584, 0.9137], ["Zn", 0.6698, 0.1891, 0.6997], ["O", 0.9882, 0.9962, 0.6177], ["O", 0.6594, 0.1646, 0.7837], ["O", 0.6804, 0.5424, 0.656], ["O", 0.1515, 0.3525, 0.6197], ["O", 0.3751, 0.173, 0.9639], ["B", 0.9909, 0.308, 0.7679], ["O", 0.3031, 0.0127, 0.6669], ["O", 0.4668, 0.7316, 0.8765], ["Zn", 0.66, 0.5419, 0.9431], ["B", 0.5096, 0.7406, 0.6375], ["B", 0.0888, 0.433, 0.9509], ["O", 0.6278, 0.8122, 0.9652], ["O", 0.0149, 0.4904, 0.9671], ["O", 0.5186, 0.4832, 0.6171]]}, "definitions": "The barrier for holes is the channel's valence edge less the insulator's, and that for electrons is the insulator's conduction edge less the channel's. By our own rule, the glass's valence edge passes over one filled level for every 20 anions, which in oxides usually puts it 0.2 to 0.7 eV under the highest, and with nitrogen can put it further. Its conduction edge passes over up to as many empty levels that are spread over fewer than ten atoms.", "run_times": ["r²SCAN and HSE06 on the channel's crystal (8 atoms): 8 s on 16 vCPUs (Intel Xeon).", "melt, quench and vibrations of the glass with PET-MAD, 6 runs (138 atoms): 1,757 to 4,021 s each on 4 vCPUs (AMD EPYC, Intel Xeon).", "r²SCAN relaxation of the glass in the DFT code, 6 runs (138 atoms): 434 to 750 s each on 16 vCPUs (Intel Xeon).", "levels of the glass in the DFT code, once with HSE06 and twice with dielectric-dependent PBE0, 6 runs (138 atoms): 511 to 1,264 s each on 16 vCPUs (Intel Xeon).", "melt and quench of the insulator on the channel with PET-MAD, 10 runs (302 atoms): 878 to 2,136 s each on 16 vCPUs (AMD EPYC, Intel Xeon).", "r²SCAN relaxation of the stack in the DFT code, 10 runs (398 atoms): 203 to 544 s each on 16 vCPUs (Intel Xeon)."]}